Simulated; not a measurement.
{"formula": "TiF3", "space_group": "R-3c", "property": "relaxed structure and ground state", "method": {"name": "r²SCAN0", "program": "dft", "in_general": "The crystal is relaxed with density functional theory in a plane-wave PAW code, using r²SCAN0, a hybrid of r²SCAN with a quarter of exact exchange, with spin. DFT starts from a learned potential's guess (PET-MAD or PET-OMat) where that lies near the starting structure, and from the starting structure too where the guess goes far. A few collinear magnetic orders are tried wherever a moment survives, and the relaxation keeps the starting symmetry unless such an order lowers it. All this is at 0 K, for perfectly ordered crystals, without zero-point energy, spin–orbit coupling, a Hubbard U or long-range dispersion forces. Here r²SCAN relaxes each crystal first and searches its magnetic orders. r²SCAN0 then relaxes it again on a coarser k-mesh, and its energy is corrected to the usual mesh by the change that r²SCAN shows between the two. In HSE06, where we tested it, that leaves an error of about 2 meV per atom in an insulator, and up to 20 in a metal. Where both functionals give a crystal no moments and a gap of over 0.15 eV, and r²SCAN shows that the coarser mesh displaces its structure, that is corrected in the same way."}, "structure": {"cell": {"a": 5.367, "c": 13.727}, "sites": [["Ti", "6b", 0, 0, 0], ["F", "18e", 0.4294, 0, 0.25]], "relaxed_in": "r²SCAN0", "starting_structure": "a measured one from the Crystallography Open Database", "before_relaxation": {"space_group": "R-3c", "cell": {"a": 5.434, "c": 13.642}, "sites": [["Ti", "6b", 0, 0, 0], ["F", "18e", 0.4397, 0, 0.25]]}}, "values": {"volume_Å3_per_atom": 14.27, "density_g_per_cm3": 3.05, "band_gap_eV": 3.88, "least_direct_gap_eV": 4.0, "magnetic_order": "ferromagnetic", "net_spin_moment_μB_per_formula_unit": 1.0, "largest_atomic_spin_moment_μB": 0.72}, "measured": ["Measured at an unlisted temperature: a = 5.434 Å and c = 13.642 Å (Hoppe and Becker, Zeitschrift für anorganische und allgemeine Chemie 568, 126, 1989; COD 1540115). The relaxed volume is 1.8% smaller. In the measured cell, the relaxed fractional coordinates put every atom within 0.06 Å of its measured place."], "notes_on_the_results": {"notes": ["Relaxed TiF₃: space group R-3c, 8 atoms in the primitive cell, 14.27 Å³ per atom, 3.05 g/cm³", "Neighbours: Ti has 6 F at 1.96 Å [TiF₆ octahedron]. F has 2 Ti at 1.96 Å (158° apart). The shortest Ti–Ti distance is 3.85 Å.", "DFT ends in this structure both from the starting structure and from a learned potential's guess. Those two relaxations were in r²SCAN, from whose result r²SCAN0 went on.", "Formation energy: −3.933 eV per atom, from ω-Ti (space group P6/mmm; r²SCAN0 puts this form 25 meV per atom lower than hcp Ti) and F₂ molecules.", "Magnetism: undecided, since r²SCAN0 can't rank its best parallel and opposed orders. The results here are for the one that is ferromagnetic, with a net moment of 1.00 μB per formula unit (μ₀M = 0.204 T). The pairs that F bridges at over 140° are Ti–F–Ti at 3.85 Å (158°). The moments within atomic spheres, whose radii are about 0.4 of each atom's shortest bond and so grow with it, are Ti 0.72 μB. r²SCAN searched the magnetic orders from 18 collinear starts, and its best with opposed spins was then relaxed in r²SCAN0 too. In r²SCAN0 that lies 0.9 meV per Ti above parallel spins, which is too little to rank them. In r²SCAN itself, the best order with opposed spins lies 6.9 meV per Ti above parallel spins.", "This order strains the crystal by up to 0.7% and shifts atoms by up to 0.07 Å, which is averaged out in the structure above. Before that averaging, Ti has 6 F (2 at 1.91, 2 at 1.97 and 2 at 2.00 Å).", "r²SCAN had relaxed the crystal to 14.26 Å³ per atom.", "Band gap (r²SCAN0): 3.88 eV, indirect, from the zone-boundary point k = (0, 0.5, 1) to Γ. Both edges belong to the majority spin. The least direct gap within one spin is 4.00 eV, at the zone-boundary point k = (0, 0.5, 1). On this structure r²SCAN's gap is 0.21 eV, and its least direct gap within one spin is 0.52 eV. Here k is in the reciprocal axes of the conventional cell."]}, "run_times": {"this_calculation": ["r²SCAN single point, 15 runs: from 3 s (8 atoms, 196 k-points, light settings) to 17 s (16 atoms, 32 k-points, spin-polarised) on 4 vCPUs (AMD EPYC), summing to 1.9 min.", "r²SCAN single point, 15 runs (spin-polarised): from 6 s (16 atoms, 108 k-points, light settings) to 52 s (32 atoms, 108 k-points) on 16 vCPUs, summing to 3.3 min.", "r²SCAN relaxation, 8 runs (spin-polarised): from 8 s (8 atoms, 9×9×9 k-mesh, 5 steps) to 2.4 min (32 atoms, 54 k-points, 13 steps) on 16 vCPUs, summing to 5.2 min.", "r²SCAN single point (8 atoms, 108 k-points, spin-polarised): 14 s on 4 vCPUs (AMD EPYC).", "r²SCAN relaxation (8 atoms, 5×5×5 k-mesh, spin-polarised, 9 steps): 40 s on 4 vCPUs (AMD EPYC).", "r²SCAN0 single point, 3 runs (spin-polarised): from 27 s (8 atoms, 4×4×4 k-mesh) to 1.7 min (16 atoms, 32 k-points) on 16 vCPUs, summing to 2.8 min.", "PBEsol+U single point, 4 runs (spin-polarised): from 3 s (8 atoms, 3×3×3 k-mesh) to 5 s (16 atoms, 12 k-points) on 4 vCPUs (AMD EPYC), summing to 16 s.", "PBEsol+U search for the lowest filling of the orbitals, 2 runs (spin-polarised, light settings): 10 s (8 atoms, 3×3×3 k-mesh) and 35 s (16 atoms, 12 k-points) on 4 vCPUs (AMD EPYC).", "r²SCAN0 single point, 2 runs (spin-polarised): 61 s (8 atoms, 4×4×4 k-mesh) and 4.1 min (16 atoms, 32 k-points) on 16 vCPUs (AMD EPYC).", "r²SCAN0 relaxation, 2 runs (spin-polarised): 92 s (8 atoms, 4×4×4 k-mesh, 7 steps) and 2.6 min (16 atoms, 32 k-points, 9 steps) on 16 vCPUs (AMD EPYC).", "r²SCAN single point with band energies, 3 runs (8 atoms, 7×7×7 k-mesh, spin-polarised): from 6 s (bands at 23 k-points) to 11 s (bands at 283 k-points) on 16 vCPUs (AMD EPYC), summing to 23 s.", "r²SCAN0 single point with band energies (8 atoms, 4×4×4 k-mesh, bands at 1 k-point, spin-polarised): 20 s on 16 vCPUs (AMD EPYC).", "Together these used 5.9 vCPU-hours."]}}